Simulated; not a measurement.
{"title": "P in place of Si, by its depth in H-covered 4H-SiC(000-1)", "sort": "surface segregation", "process": "epitaxy on 4H-SiC from the vapour, or its doping, pretreatment or contamination", "equation": "P (deep) + Si (shallow) → P (shallow) + Si (deep)", "surface": "H-covered 4H-SiC(000-1): the face that ends in C. Each dangling bond bears H.", "series": [{"series": "surface segregation, as the dopant changes (its sublattice: Si sites; crystal: 4H-SiC; face: (000-1); cover: H)", "what_changes": "the dopant", "here": "P"}, {"series": "surface segregation, as the face changes (dopant: P; its sublattice: Si sites; crystal: 4H-SiC; cover: H)", "what_changes": "the face", "here": "(000-1)"}, {"series": "surface segregation, as its sublattice changes (dopant: P; crystal: 4H-SiC; face: (000-1); cover: H)", "what_changes": "its sublattice", "here": "Si sites"}], "method": {"slab": "The slab has 10 atomic layers, and was built at the bulk's r²SCAN+rVV10 lattice constants. Its lowest two layers are held, as is the underside's ending of H. The top's reconstruction and cover were chosen, and weren't tested against others. The dopant was relaxed from the lattice's sites. No other form, such as an interstitial, was searched for. For this record DFT relaxed all but the 36 held atoms of the slab's 144 (Si₅₉PC₆₀H₂₄), in a periodic cell of 10.65 by 10.65 Å at 120° (0.98 nm²) that is 25 Å high.", "dft": "Plane-wave PAW DFT in our DFT code, with a cutoff of 510 eV (around which the plane waves fade out), a 2×2 mesh of k-points shifted from Γ by 0.5 and 0.5 of a step, Gaussian smearing of 0.02 eV and a dipole correction. Structures were converged on r²SCAN+rVV10's own forces, to 0.03 eV/Å unless a doubt says otherwise, by our optimiser, in which a learned potential only chooses the next point. Each energy is then a single point with a search for lower electronic states, magnetic ones included. The values in HSE06-D3(BJ), rev-vdW-DF2 and RPBE are such single points on r²SCAN+rVV10's structures, and not those methods' own minima or saddles. RPBE has no dispersion term, so can put a state that dispersion binds, as it does a large adsorbed molecule, far too high.", "search": "Each slab was relaxed by DFT from the built lattice, with no search for rebuilt forms, so a lower form may exist."}, "known_errors": ["This sort of step missed our check against measurements. Against 6 measured segregation enthalpies on Si(001) and Ge(001), r²SCAN+rVV10 was off by 0.29 eV on average (53% of their mean size), and too low in 4. On the same structures the error was 0.30 eV (53%) in HSE06-D3(BJ), 0.26 eV (47%) in rev-vdW-DF2, 0.28 eV (51%) in RPBE. Of 9 differences over 0.3 eV between those cases, r²SCAN+rVV10 had the right sign in 8, and was off by 0.39 eV (72%) on average. The references are all one laboratory's, from growth that may not have reached equilibrium, and no compound was checked.", "On our structures, mostly of non-metals, VASP's single points repeated 133 of r²SCAN+rVV10's barriers to 0.008 eV on average (1% of their mean size), and 159 reaction energies to 0.012 eV (1%). A finer k-mesh moved such values by under 0.01 eV on average (under 1%), and by 0.17 eV at most.", "Segregation energies can depend more on the k-mesh than that average, where the dopant gives a carrier. A dopant can also give its carrier to the surface's own states, and its energy then needn't have levelled off by the deep reference's layer.", "Energies are electronic ones, extrapolated to no smearing, with no zero-point, thermal or entropy terms and no spin–orbit coupling. They hold for this slab and coverage, and the slab's size wasn't varied for this case."], "values": [{"quantity": "segregation energy to the second atomic layer", "definition": "The neutral slab's energy with the P atom there, less that with it in the sixth atomic layer, so it's negative where the shallower site is favoured. There is one P atom to 98 Å² of the face, so neither state is the dilute bulk's. The polytype's hexagonal and cubic sites alternate with depth, so a value may include their difference.", "eV": {"r²SCAN+rVV10": 0.19, "HSE06-D3(BJ)": 0.16, "rev-vdW-DF2": 0.14, "RPBE": 0.14}, "agreement": "The slab's 3 methods with dispersion agree on the sign, and span 0.05 eV, or 26% of r²SCAN+rVV10's value. RPBE, without dispersion, has the same sign as r²SCAN+rVV10."}, {"quantity": "segregation energy to the fourth atomic layer", "definition": "As for the value before, at this site.", "eV": {"r²SCAN+rVV10": 0.03, "HSE06-D3(BJ)": 0.01, "rev-vdW-DF2": 0.02, "RPBE": 0.03}, "agreement": "The slab's 3 methods with dispersion agree on the sign, and span 0.02 eV."}], "notes": ["HSE06-D3(BJ)'s values are less sure, since the program warned of the state “P in the second atomic layer” and the state “P in the sixth atomic layer” (density in vacuum, excitonic instability, uneven filling).", "In HSE06-D3(BJ) the total moment of the state “P in the fourth atomic layer” doesn't fit the number of electrons, since levels are partly filled over the k-points. A state with a gap may lie lower in that method.", "In HSE06-D3(BJ) the atoms' moments differ much from r²SCAN+rVV10's in the state “P in the sixth atomic layer”.", "rev-vdW-DF2's values are less sure, since the program warned of the state “P in the second atomic layer” (density in vacuum).", "In rev-vdW-DF2 the atoms' moments differ much from r²SCAN+rVV10's in the state “P in the sixth atomic layer”.", "RPBE's values are less sure, since the program warned of the state “P in the second atomic layer” (density in vacuum).", "In RPBE the atoms' moments differ much from r²SCAN+rVV10's in the state “P in the sixth atomic layer”."], "states": {"about": "All of these are r²SCAN+rVV10's, unless a key names another method. An atom's number is its place in the cell, and a bonded neighbour is any atom within about 1.3 times the sum of the covalent radii, which at a saddle can be a mere contact. Atoms' moments are Hirshfeld's. A slab's gap and edges are those of the whole thin slab at its k-points, surface states and underside included, so they aren't the material's own. Those points omit Γ, so they can overstate even the slab's gap, and serve only to compare states. The dipole is the whole cell's, and is positive where its positive end is on top.", "each": [{"state": "P in the second atomic layer", "formula": "Si₅₉PC₆₀H₂₄", "forms_relaxed_by_dft": 1, "bonded_neighbours_Å": {"P16": "C28 1.79, C1 1.81, C6 1.81, C4 1.81"}, "bader_charges_e": {"P16": 2.63}, "moments_muB": {"cell": 0.99}, "gap_eV": {"r²SCAN+rVV10": 0.0, "HSE06-D3(BJ)": 0.0}, "dipole_e_Å": 1.47, "positions_Å": "C1 3.58 0.05 18.11; C4 6.14 1.53 18.11; C6 3.58 3.01 18.11; P16 4.43 1.53 17.49; C28 4.43 1.53 15.70"}, {"state": "P in the fourth atomic layer", "formula": "Si₅₉PC₆₀H₂₄", "forms_relaxed_by_dft": 1, "bonded_neighbours_Å": {"P42": "C54 1.81, C32 1.82, C28 1.82, C29 1.82"}, "bader_charges_e": {"P42": 2.51}, "moments_muB": {"cell": 0.98}, "gap_eV": {"r²SCAN+rVV10": 0.0, "HSE06-D3(BJ)": 0.0}, "dipole_e_Å": 1.24, "positions_Å": "C28 4.40 1.58 15.63; C29 1.83 3.06 15.63; C32 4.40 4.55 15.63; P42 3.55 3.07 15.02; C54 3.55 3.07 13.21"}, {"state": "P in the sixth atomic layer", "formula": "Si₅₉PC₆₀H₂₄", "forms_relaxed_by_dft": 1, "bonded_neighbours_Å": {"P63": "C54 1.82, C51 1.82, C49 1.82, C75 1.84"}, "bader_charges_e": {"P63": 2.44}, "gap_eV": {"r²SCAN+rVV10": 0.0, "HSE06-D3(BJ)": 0.0}, "dipole_e_Å": 1.06, "positions_Å": "C49 3.52 0.04 13.13; C51 0.94 1.53 13.13; C54 3.52 3.02 13.13; P63 2.66 1.54 12.52; C75 2.67 1.54 10.68"}]}, "run_times": ["r²SCAN+rVV10 relaxation in our DFT code, with the learned potential PET-MAD choosing the steps, 3 runs (144 atoms): 135 to 149 s each on 16 vCPUs (AMD EPYC).", "r²SCAN+rVV10 single point in our DFT code, with a search for lower electronic states, 3 runs (144 atoms): 100 to 149 s each on 16 vCPUs (AMD EPYC).", "rev-vdW-DF2 single point in our DFT code, with a search for lower electronic states, 3 runs (144 atoms): 68 to 237 s each on 16 vCPUs (AMD EPYC).", "RPBE single point in our DFT code, with a search for lower electronic states, 3 runs (144 atoms): 46 to 120 s each on 16 vCPUs (AMD EPYC).", "HSE06-D3(BJ) single point in our DFT code, with a search for lower electronic states, 3 runs (144 atoms): 15 to 23 s each on one H200."]}